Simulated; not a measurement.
{"formula": "SrPd2Sb", "space_group": "Pnma", "property": "relaxed structure and formation energy", "method": {"name": "r²SCAN", "program": "dft", "known_error": "On compounds other than oxides and halides in our tests, it missed measured formation enthalpies by 0.06 eV per atom and volumes by 1.6% on average. Its competing phases and elements may have used any of our builds. Put on one zero, their energies agreed within 0.13 meV per atom in nine of ten, but about one magnetic run in fifty ended in another state."}, "notes": ["A learned potential took the relaxation's first steps, and DFT finished it. No distortion of lower symmetry was looked for, except any that an order of spins or orbitals brings, so the crystal may be unstable against one.", "The values with spin–orbit coupling rest on a further run, with no atom moved. All the others leave it out.", "The hull is built from a list of measured and predicted phases of these elements, in the same method. Most of those were relaxed by a learned potential and then loosely by DFT, which in a few left the potential's cell as it was.", "In our tests the cohesive energies of 22 transition metals missed by 0.4 eV per atom on average, and a compound carries its elements' errors in proportion.", "The states at the Fermi level are averaged over about 0.1 eV.", "The formation energy is relative to fcc Sr (ferromagnetic in r²SCAN, unlike the real metal; the moments lower that metal by about 8 meV per Sr atom), fcc Pd (ferromagnetic in r²SCAN, unlike the real metal; the moments lower that metal by about 10 meV per Pd atom) and rhombohedral Sb."], "values": {"formation_energy_eV_per_atom": -0.839, "energy_above_hull_meV_per_atom": 13, "cohesive_energy_eV_per_atom": 3.97, "band_gap_eV": 0.0, "states_at_fermi_level_per_eV_per_atom": 0.33, "unenhanced_sommerfeld_coefficient_mJ_per_K2_per_mol_of_atoms": 0.79, "density_g_per_cm3": 7.77, "volume_Å3_per_atom": 22.55, "magnetic_order": "none", "formation_energy_with_spin_orbit_eV_per_atom": -0.833, "band_gap_with_spin_orbit_eV": 0.0, "states_at_fermi_level_with_spin_orbit_per_eV_per_atom": 0.33, "dimensions_of_bonding": 3, "is_polar": false, "nearest_neighbours_Å": {"Pd–Sb": 2.67, "Sr–Pd": 3.12}, "neighbours": {"Sr": "8 Pd at 3.12 to 3.44 Å and 3 Sb (2 at 3.42 and 1 at 3.45 Å) [2 more Sb at 3.86 Å]", "Pd": "3 Sb (1 at 2.67, 1 at 2.69 and 1 at 2.80 Å), 2 Pd at 2.81 and 2.91 Å and 4 Sr at 3.12 to 3.44 Å", "Sb": "6 Pd (2 at 2.67, 2 at 2.69 and 2 at 2.80 Å) and 3 Sr (2 at 3.42 and 1 at 3.45 Å) [2 more Sr at 3.86 Å]"}, "lowest_mixture_of_other_formulas": [{"formula": "SrPd3Sb", "space_group": "I4_1md", "share_of_atoms": 0.625, "formation_energy_eV_per_atom": -0.717, "structure_is_by_analogy": true}, {"formula": "SrPdSb", "space_group": "P-6m2", "share_of_atoms": 0.375, "formation_energy_eV_per_atom": -1.013, "structure_is_by_analogy": true}], "energy_above_that_mixture_meV_per_atom": -11}, "structure": {"cell": {"a": 7.846, "b": 7.137, "c": 6.443}, "sites": [["Sr", "4c", 0.0189, 0.25, 0.1588], ["Pd", "8d", 0.1681, 0.0532, 0.5758], ["Sb", "4c", 0.3669, 0.25, 0.838]], "relaxed_in": "r²SCAN", "before_relaxation": {"source": "a calculated one from the Alexandria database", "space_group": "Pnma", "cell": {"a": 7.874, "b": 7.208, "c": 6.48}, "sites": [["Sr", "4c", 0.0189, 0.25, 0.1576], ["Pd", "8d", 0.1694, 0.0527, 0.5764], ["Sb", "4c", 0.3677, 0.25, 0.8392]]}}, "notes_on_the_results": {"notes": ["The crystal lies 13 meV per atom above another structure of this formula, one built by analogy with a form of SrPd₂Ge, in space group Pna2_1. That structure has a formation energy of −0.852 eV per atom and 22.3 Å³ per atom, and is listed with 16 atoms in its primitive cell. On its own mesh of k-points, that structure's gap is zero in r²SCAN.", "The relaxed crystal is itself among the listed phases, one from Alexandria.", "No lower state came from starting with parallel spins."]}, "run_times": {"relaxation_and_ground_state": ["The learned potential PET-MAD, first guess at the structure, which DFT may not use (16 atoms): 9 s on 4 vCPUs (AMD EPYC).", "r²SCAN single point, 2 runs (16 atoms): 28 s (36 k-points, spin-polarised) and 28 s (96 k-points, light settings) on 4 vCPUs (Intel Xeon).", "r²SCAN single point, 3 runs (16 atoms): from 13 s to 18 s (both of those: 96 k-points, spin-polarised, light settings) on 16 vCPUs, summing to 45 s.", "r²SCAN relaxation (16 atoms, 120 k-points, 5 steps): 21 s on 16 vCPUs (AMD EPYC).", "r²SCAN single point with band energies (16 atoms, 128 k-points, bands at 142 k-points): 34 s on 16 vCPUs (AMD EPYC).", "r²SCAN single point with density of states (16 atoms, 54 k-points, 432-point k-mesh for the density of states): 16 s on 16 vCPUs (AMD EPYC).", "r²SCAN+SOC single point with density of states (16 atoms, 54 k-points, 432-point k-mesh for the density of states): 63 s on 16 vCPUs (AMD EPYC).", "Together these used 52 vCPU-minutes."]}}